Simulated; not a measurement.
{"formula": "Ta2Co2AlSb", "space_group": "I-42d", "property": "lattice thermal conductivity", "of": {"temperature_K": 600}, "method": {"name": "the phonons' Boltzmann equation with three-phonon, four-phonon and isotope scattering, and wave-like tunnelling between branches, on forces from r²SCAN", "program": "The DFT code, phono3py 4.13 and FourPhonon 1.3, with our own scripts for the force constants", "known_error": "In our test of r²SCAN near 300 K on 44 crystals that are bonded in three dimensions, it lay typically 13% above single crystals' measured values and 50% above polycrystals', and one in ten was off by a factor of 2."}, "notes": ["The crystal is taken as perfectly ordered, and any mixing of its elements on one kind of site, as in a solid solution, would usually lower the conductivity, and greatly if their masses differ widely.", "The conductivity is a mean over directions, for the perfect lattice as it is at 0 K, whether or not that survives to this temperature.", "The force constants were fitted to the forces in 118 randomly displaced supercells, with Born charges found by perturbation theory with r²SCAN.", "The strongest bonds set the cubic forces' share, which says little of a loosely held atom.", "The carriers' medians are weighted by the heat that each mode carries, and that of the free path needn't be the product of the other two. These medians follow whichever modes still carry the heat, so more scattering can raise them.", "Branches are counted from the lowest at each wavevector.", "The phonons' mesh has 810 wavevectors, and a listed mode's share of the heat is that of all its equivalent wavevectors together. The modes nearest Γ also stand for the longer waves that the mesh misses, so their shares, and those of the lowest frequencies, depend on the mesh.", "Tunnelling between branches is in the conductivity, and is left out of the shares of the heat and of the medians.", "Wavevectors q are in the reciprocal axes of the conventional cell.", "The values leave out spin–orbit coupling.", "The remaining notes are on the crystal's structure and ground state.", "r²SCAN puts the magnetic metals Cr, Fe and Co too low in energy beside many of their compounds, so one that has been made can seem unstable, most of all where that element is among its competing phases.", "In an intermetallic compound, boride, carbide or silicide of a transition metal, the gap in r²SCAN can be too wide as well as too narrow."], "values": {"conductivity_W_per_m_K": 8.2, "conductivity_by_axis_W_per_m_K": {"a": 8.6, "b": 8.6, "c": 7.5}, "isotopically_pure_conductivity_W_per_m_K": 8.2, "conductivity_in_100_nm_grains_W_per_m_K": 5.2, "conductivity_by_axis_within_one_100_nm_grain_W_per_m_K": {"a": 5.6, "b": 5.6, "c": 4.5}, "frequency_below_which_heat_is_carried_in_100_nm_grains_cm-1": {"50%": 81, "90%": 168}, "percent_of_heat_by_the_lowest_three_branches_in_100_nm_grains": 70, "lattice_thermal_diffusivity_mm2_per_s": 3.3, "isochoric_heat_capacity_MJ_per_m3_K": 2.46, "heat_carriers": {"median_free_path_nm": 49, "median_speed_km_per_s": 3.0, "median_lifetime_ps": 15, "percent_of_heat_capacity_that_carries_half_the_heat": 1.1}, "frequency_below_which_heat_is_carried_cm-1": {"50%": 69, "90%": 140}, "percent_of_heat_by_frequency_cm-1": {"0 to 20": 6, "20 to 40": 15, "40 to 60": 23, "60 to 80": 19, "80 to 100": 16, "100 to 120": 6, "120 to 140": 5, "140 to 160": 3, "160 to 180": 2, "180 to 200": 3, "over 200": 2}, "percent_of_heat_by_branch": {"1": 24, "2": 27, "3": 29, "4": 2, "5": 1, "6": 1, "7 to 36": 16}, "modes_that_carry_the_most_heat": [{"branch": 3, "at": "q = (1/9, 0, 1/5)", "equivalent_wavevectors": 8, "frequency_cm-1": 46, "speed_km_per_s": 5.3, "lifetime_ps": 37, "percent_of_heat": 4.2}, {"branch": 3, "at": "q = (1/9, 0, 0)", "equivalent_wavevectors": 4, "frequency_cm-1": 36, "speed_km_per_s": 5.5, "lifetime_ps": 54, "percent_of_heat": 4.2}, {"branch": 3, "at": "q = (1/9, 1/9, 1/5)", "equivalent_wavevectors": 8, "frequency_cm-1": 57, "speed_km_per_s": 5.1, "lifetime_ps": 25, "percent_of_heat": 2.4}, {"branch": 3, "at": "q = (0, 0, 1/5)", "equivalent_wavevectors": 2, "frequency_cm-1": 32, "speed_km_per_s": 5.5, "lifetime_ps": 72, "percent_of_heat": 2.4}, {"branch": 1, "at": "q = (1/9, 0, 0)", "equivalent_wavevectors": 4, "frequency_cm-1": 19, "speed_km_per_s": 3.0, "lifetime_ps": 96, "percent_of_heat": 2.1}, {"branch": 3, "at": "q = (1/9, 1/9, 0)", "equivalent_wavevectors": 4, "frequency_cm-1": 49, "speed_km_per_s": 5.3, "lifetime_ps": 36, "percent_of_heat": 2.1}, {"branch": 3, "at": "q = (2/9, 1/9, 1/5)", "equivalent_wavevectors": 16, "frequency_cm-1": 81, "speed_km_per_s": 4.8, "lifetime_ps": 14, "percent_of_heat": 2.0}, {"branch": 2, "at": "q = (1/9, 0, 1/5)", "equivalent_wavevectors": 8, "frequency_cm-1": 28, "speed_km_per_s": 3.3, "lifetime_ps": 42, "percent_of_heat": 1.9}], "heat_capacity_weighted_anharmonic_linewidth_percent_of_frequency": 1.1, "cubic_forces_at_classical_thermal_displacements_percent_of_harmonic": 15, "four_phonon_percent_of_heat_carrying_phonons_scattering": 3, "tunnelling_percent_of_conductivity": 3}, "structure": {"cell": {"a": 5.818, "c": 11.63}, "sites": [["Ta", "8c", 0, 0, 0.2434], ["Co", "8d", 0.2466, 0.25, 0.125], ["Al", "4a", 0, 0, 0], ["Sb", "4b", 0, 0, 0.5]], "relaxed_in": "r²SCAN", "starting_structure": "a calculated one from the Open Quantum Materials Database"}, "ground_state": {"method": "r²SCAN", "program": "dft", "energy_above_hull_meV_per_atom": 51, "magnetic_order": "none"}, "notes_on_the_results": {"notes": ["The conductivity would be 4% higher without four-phonon scattering, and unchanged in the relaxation-time approximation.", "Our own correction for the longest sound waves, which phono3py's mesh samples poorly, gives 11% of the conductivity.", "The grains' walls are taken to scatter every phonon. The conductivity in grains includes 0.24 W/(m K) of tunnelling, which was calculated again with the walls' scattering added to the modes' widths. The values by axis within one grain include tunnelling.", "By the fitted force constants, the lowest optical mode at Γ is 100 cm⁻¹, moving the atoms mostly along c, with 68% of its kinetic energy on Ta and 27% on Sb; and the lowest mode of the waves that double the cell, at the zone-boundary point q = (0, 0, 1), is 77 cm⁻¹, moving the atoms mostly perpendicular to c, with 62% of its kinetic energy on Ta, 20% on Sb and 13% on Co. A mode can be low because its atoms are heavy, so these shares needn't show which atom is held most loosely.", "A separate calculation of its harmonic spectrum, by frozen waves, found no imaginary mode at its own wavevectors."]}, "run_times": {"this_property": ["Drawing of randomly displaced supercells: 1 s on 4 vCPUs (AMD EPYC).", "r²SCAN single point, 98 runs: from 12 s (36 atoms, 18 k-points) to 35 s (60 atoms, 16 k-points) on 16 vCPUs (AMD EPYC), summing to 30 min.", "r²SCAN single point, 24 runs (36 atoms): from 18 s (9 k-points) to 32 s (12 k-points) on 4 vCPUs (AMD EPYC), summing to 9.4 min.", "r²SCAN DFPT permittivity and Born charges with their ground state (12 atoms, 147 k-points, further k-points of its own for the field's response): 18 s on 16 vCPUs (AMD EPYC).", "phono3py and FourPhonon, phonon Boltzmann transport with three-phonon scattering and randomly sampled four-phonon processes, after a fit of force constants to given forces (12 atoms, 810 three-phonon q-points): 4.4 min on 16 vCPUs (Intel Xeon).", "Together these used 9.9 vCPU-hours."]}}